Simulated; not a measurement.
{"material": "amorphous Si₀.₉Sc₀.₁O₁.₉₅ on monolayer WS₂", "family": "amorphous insulators on monolayer channels", "design": {"channel": "WS2", "host": "Si", "guest": "Sc", "share": 0.1, "nitrogen": 0}, "what": "one cell of amorphous Si₀.₉Sc₀.₁O₁.₉₅", "formula": "Sc4O76Si35", "method": "Quenched from the melt with the learned potential PET-MAD, which also gave the vibrations, and relaxed with its cell in r²SCAN (our DFT code). The gap with vibrations is from one snapshot, so its difference from the gap at rest is noisy. A gap is at Γ. It passes over one filled level for every 20 anions, and up to as many empty ones that are spread over fewer than ten atoms. The optical permittivity is from r²SCAN in VASP.", "check_against_measurements": {"summary": "This method failed its check, against 20 barriers for holes by photoemission on MoS₂ and WS₂ of one or more layers. A change of insulator was 1.31 eV off (root mean square), where 0.5 was allowed and predicting no change gives 1.28. The values were 1.0 eV off, and the worst, one each of TiO₂ and ZnO, 2.5 eV. Three changes of channel on silica were 0.95 eV off, against 0.57. Six conduction edges by internal photoemission were from 0.4 eV too low to 1.4 eV too high. These figures are from before hydrogen was tethered to the anions in the melt. The channel's gap, which the barrier for electrons subtracts, is unchecked, as are the density, the permittivity and the bonds.", "properties": {}}, "caveats": ["By our own rule, a cell is partly crystallised if its cations' strongest Bragg peak is over half a perfect crystal's. Glassy ones have 0.15 to 0.4 of it, and some lie between.", "The hybrid's gaps of these glasses can miss those of real films by about 2 eV either way. Silica's is 9.9 eV against a measured 8.9 (Afanas'ev and Stesmans, 2000)."], "quench_ps": 13.8, "partly_crystallised": false, "density_g_cm3": 2.292, "optical_permittivity_zz": 2.235, "gap_ev": {"r2scan": 5.566, "hse06": 7.017, "dielectric_dependent_pbe0": 9.615, "dielectric_dependent_pbe0_with_vibrations": 9.381}, "cations": {"Sc": {"anions_around": 5.25, "median_bond_angstrom": 2.062}, "Si": {"anions_around": 4.0, "median_bond_angstrom": 1.627}}, "largest_force_left_ev_angstrom": 0.065, "structure_from_learned_potential": {"lattice_angstrom": [[11.96, 0.0, 0.0], [0.0, 11.96, 0.0], [0.0, 0.0, 11.96]], "sites_fractional": [["O", 0.0984, 0.0135, 0.7078], ["Sc", 0.4102, 0.8222, 0.7069], ["O", 0.9229, 0.0723, 0.8397], ["O", 0.1304, 0.3826, 0.8863], ["Si", 0.0831, 0.2845, 0.807], ["O", 0.7555, 0.9099, 0.6367], ["Si", 0.9757, 0.6712, 0.7748], ["O", 0.0888, 0.8436, 0.512], ["Si", 0.3083, 0.6676, 0.895], ["O", 0.3617, 0.2803, 0.6199], ["O", 0.3676, 0.6708, 0.7737], ["Si", 0.3792, 0.4941, 0.0514], ["O", 0.9803, 0.1534, 0.2345], ["Si", 0.5033, 0.1254, 0.9621], ["O", 0.9988, 0.7534, 0.8771], ["O", 0.5892, 0.0381, 0.9032], ["Si", 0.1434, 0.744, 0.589], ["Si", 0.4804, 0.3517, 0.6198], ["O", 0.7092, 0.0934, 0.5247], ["Si", 0.2219, 0.5686, 0.2313], ["O", 0.199, 0.8526, 0.3297], ["O", 0.1202, 0.1674, 0.8648], ["O", 0.4519, 0.7433, 0.5674], ["O", 0.3945, 0.0601, 0.0051], ["O", 0.5462, 0.9061, 0.7211], ["Si", 0.8957, 0.3024, 0.4425], ["O", 0.6015, 0.8958, 0.4849], ["O", 0.9618, 0.1827, 0.4533], ["Si", 0.2157, 0.9615, 0.665], ["O", 0.8502, 0.724, 0.4844], ["O", 0.7898, 0.7297, 0.275], ["Si", 0.9098, 0.4634, 0.0697], ["O", 0.4903, 0.3998, 0.7479], ["O", 0.2104, 0.387, 0.5031], ["O", 0.3922, 0.4045, 0.9503], ["O", 0.7821, 0.1778, 0.1457], ["O", 0.6163, 0.3678, 0.9151], ["Si", 0.0997, 0.7982, 0.2491], ["Si", 0.5423, 0.774, 0.4694], ["O", 0.1895, 0.6019, 0.909], ["O", 0.7543, 0.5535, 0.5961], ["Si", 0.4222, 0.7369, 0.2417], ["Si", 0.0904, 0.5088, 0.9061], ["O", 0.2693, 0.4705, 0.6935], ["Sc", 0.1035, 0.8066, 0.9824], ["Si", 0.0483, 0.1549, 0.3522], ["O", 0.0855, 0.8608, 0.1327], ["O", 0.8267, 0.4554, 0.961], ["O", 0.0061, 0.5425, 0.8069], ["O", 0.4786, 0.4645, 0.1384], ["O", 0.142, 0.2878, 0.6857], ["Si", 0.7023, 0.2397, 0.0551], ["O", 0.1353, 0.2594, 0.3427], ["O", 0.9838, 0.8097, 0.3198], ["Si", 0.8481, 0.19, 0.8265], ["Si", 0.1253, 0.3829, 0.4012], ["O", 0.6216, 0.8885, 0.0711], ["O", 0.121, 0.965, 0.9193], ["O", 0.2223, 0.8234, 0.6747], ["O", 0.5887, 0.2693, 0.5975], ["Si", 0.72, 0.9581, 0.5127], ["Si", 0.2465, 0.3555, 0.6293], ["O", 0.4659, 0.2165, 0.8696], ["Si", 0.7586, 0.6227, 0.4814], ["Si", 0.0578, 0.0512, 0.834], ["O", 0.6358, 0.6767, 0.4566], ["O", 0.9462, 0.2832, 0.8018], ["O", 0.7625, 0.186, 0.7207], ["O", 0.6925, 0.5294, 0.8005], ["O", 0.3912, 0.8436, 0.1535], ["O", 0.6408, 0.5541, 0.0162], ["O", 0.0421, 0.6974, 0.6618], ["O", 0.2444, 0.9857, 0.5329], ["Si", 0.7808, 0.5936, 0.2595], ["Si", 0.8836, 0.2438, 0.2045], ["O", 0.2614, 0.4973, 0.1201], ["O", 0.5788, 0.1845, 0.0573], ["O", 0.2691, 0.7953, 0.9311], ["O", 0.8411, 0.3049, 0.3179], ["O", 0.657, 0.5477, 0.2342], ["Si", 0.5048, 0.8149, 0.0788], ["O", 0.9953, 0.3972, 0.4446], ["Si", 0.6122, 0.4806, 0.1285], ["Sc", 0.3568, 0.5791, 0.6082], ["O", 0.7751, 0.2183, 0.9384], ["Si", 0.699, 0.4769, 0.9218], ["O", 0.9315, 0.3398, 0.1197], ["Si", 0.8599, 0.8005, 0.3714], ["O", 0.5249, 0.7026, 0.1539], ["O", 0.3896, 0.6165, 0.9907], ["O", 0.7068, 0.861, 0.8564], ["O", 0.8451, 0.6811, 0.7517], ["Si", 0.161, 0.9305, 0.4358], ["O", 0.8075, 0.9209, 0.4124], ["O", 0.4696, 0.7838, 0.3564], ["Si", 0.6097, 0.9105, 0.9353], ["O", 0.8023, 0.541, 0.3831], ["O", 0.166, 0.4801, 0.3156], ["O", 0.3354, 0.6372, 0.2666], ["O", 0.0264, 0.5161, 0.0254], ["Si", 0.6691, 0.8525, 0.7239], ["O", 0.2246, 0.6554, 0.5346], ["O", 0.7985, 0.3007, 0.5357], ["Sc", 0.2979, 0.9649, 0.9204], ["O", 0.8654, 0.5488, 0.1647], ["O", 0.4866, 0.8368, 0.9398], ["Si", 0.7126, 0.2119, 0.5952], ["O", 0.6837, 0.3636, 0.116], ["O", 0.3187, 0.9823, 0.7533], ["O", 0.102, 0.0357, 0.3777], ["Si", 0.7351, 0.6185, 0.7122], ["O", 0.4631, 0.4638, 0.5476], ["O", 0.1309, 0.6685, 0.2146], ["Si", 0.4879, 0.3493, 0.8703], ["O", 0.6475, 0.7201, 0.6964]]}, "structure_after_r2scan": {"lattice_angstrom": [[11.7, 0.144, 0.455], [0.144, 12.057, -0.115], [0.455, -0.115, 12.239]], "sites_fractional": [["O", 0.0934, 0.0168, 0.7061], ["Sc", 0.3909, 0.8113, 0.7054], ["O", 0.9242, 0.0774, 0.8518], ["O", 0.1269, 0.3932, 0.8655], ["Si", 0.0795, 0.2894, 0.799], ["O", 0.7314, 0.8946, 0.6431], ["Si", 0.9768, 0.685, 0.7695], ["O", 0.0833, 0.8385, 0.5027], ["Si", 0.3098, 0.6627, 0.8819], ["O", 0.3644, 0.2811, 0.626], ["O", 0.3648, 0.6526, 0.7578], ["Si", 0.3764, 0.5033, 0.0471], ["O", 0.9763, 0.1456, 0.2289], ["Si", 0.506, 0.138, 0.9637], ["O", 0.0061, 0.7779, 0.8569], ["O", 0.6001, 0.0433, 0.917], ["Si", 0.1442, 0.7419, 0.5739], ["Si", 0.4828, 0.3513, 0.6293], ["O", 0.71, 0.0846, 0.5451], ["Si", 0.2199, 0.5667, 0.2418], ["O", 0.2011, 0.8428, 0.3212], ["O", 0.1224, 0.176, 0.855], ["O", 0.4486, 0.7399, 0.5679], ["O", 0.3855, 0.0795, 0.9896], ["O", 0.5218, 0.8911, 0.751], ["Si", 0.8973, 0.293, 0.4448], ["O", 0.5844, 0.9015, 0.4936], ["O", 0.9631, 0.1724, 0.4443], ["Si", 0.2113, 0.9614, 0.6512], ["O", 0.8724, 0.7139, 0.4707], ["O", 0.7896, 0.7269, 0.2804], ["Si", 0.911, 0.4556, 0.0738], ["O", 0.4834, 0.4069, 0.7531], ["O", 0.2208, 0.3506, 0.4862], ["O", 0.3894, 0.4031, 0.9571], ["O", 0.7717, 0.1864, 0.1553], ["O", 0.6183, 0.3851, 0.9135], ["Si", 0.1037, 0.7902, 0.2447], ["Si", 0.5439, 0.7745, 0.4732], ["O", 0.183, 0.6112, 0.9068], ["O", 0.7706, 0.5602, 0.5985], ["Si", 0.4212, 0.7377, 0.2522], ["Si", 0.0844, 0.5166, 0.9023], ["O", 0.2516, 0.4728, 0.6627], ["Sc", 0.1102, 0.816, 0.9624], ["Si", 0.05, 0.1453, 0.3372], ["O", 0.1157, 0.8272, 0.1197], ["O", 0.8351, 0.4428, 0.9681], ["O", 0.9949, 0.5624, 0.8197], ["O", 0.4737, 0.4834, 0.1314], ["O", 0.1348, 0.2868, 0.6749], ["Si", 0.6946, 0.2458, 0.0669], ["O", 0.1371, 0.2485, 0.3227], ["O", 0.9797, 0.8295, 0.3039], ["Si", 0.845, 0.1914, 0.8349], ["Si", 0.1331, 0.3652, 0.3938], ["O", 0.6271, 0.8936, 0.0812], ["O", 0.1329, 0.9759, 0.9131], ["O", 0.2145, 0.8239, 0.659], ["O", 0.5918, 0.2639, 0.6165], ["Si", 0.7074, 0.9511, 0.5261], ["Si", 0.2434, 0.3495, 0.6146], ["O", 0.4895, 0.2238, 0.8665], ["Si", 0.772, 0.6227, 0.4842], ["Si", 0.063, 0.0584, 0.8338], ["O", 0.6507, 0.6883, 0.4741], ["O", 0.94, 0.286, 0.8053], ["O", 0.7639, 0.1817, 0.7326], ["O", 0.7282, 0.5282, 0.8055], ["O", 0.3976, 0.8606, 0.1918], ["O", 0.6554, 0.5632, 0.0206], ["O", 0.0493, 0.6855, 0.6531], ["O", 0.2357, 0.9813, 0.5192], ["Si", 0.7733, 0.5928, 0.2646], ["Si", 0.8796, 0.2415, 0.2093], ["O", 0.2558, 0.5119, 0.1204], ["O", 0.5668, 0.1965, 0.0641], ["O", 0.281, 0.7982, 0.8961], ["O", 0.8399, 0.2998, 0.3274], ["O", 0.6457, 0.5576, 0.2385], ["Si", 0.5031, 0.8312, 0.099], ["O", 0.9994, 0.3844, 0.445], ["Si", 0.61, 0.4953, 0.1295], ["Sc", 0.3595, 0.5754, 0.595], ["O", 0.768, 0.2214, 0.9483], ["Si", 0.7129, 0.4803, 0.9252], ["O", 0.9323, 0.3352, 0.1261], ["Si", 0.8609, 0.7983, 0.3689], ["O", 0.5156, 0.7062, 0.146], ["O", 0.3886, 0.6167, 0.9746], ["O", 0.6969, 0.8541, 0.8624], ["O", 0.8454, 0.701, 0.7448], ["Si", 0.1579, 0.9247, 0.4252], ["O", 0.7986, 0.9105, 0.4242], ["O", 0.4842, 0.7634, 0.36], ["Si", 0.6093, 0.9169, 0.951], ["O", 0.7944, 0.5371, 0.3816], ["O", 0.1801, 0.4669, 0.3197], ["O", 0.3303, 0.6409, 0.2707], ["O", 0.0289, 0.5103, 0.0265], ["Si", 0.6504, 0.8396, 0.7398], ["O", 0.2358, 0.658, 0.516], ["O", 0.8029, 0.2901, 0.5469], ["Sc", 0.3176, 0.9713, 0.9002], ["O", 0.8594, 0.5433, 0.1665], ["O", 0.4763, 0.8612, 0.9705], ["Si", 0.7168, 0.2039, 0.6115], ["O", 0.6744, 0.3723, 0.1189], ["O", 0.3138, 0.9806, 0.7326], ["O", 0.107, 0.0277, 0.3613], ["Si", 0.7445, 0.6211, 0.7164], ["O", 0.4764, 0.4564, 0.5511], ["O", 0.1142, 0.6553, 0.2451], ["Si", 0.494, 0.357, 0.8713], ["O", 0.6359, 0.7067, 0.7162]]}, "run_times": ["r²SCAN and HSE06 on the channel in our DFT code, 2 runs (3 to 12 atoms): 22 to 28 s each on 16 vCPUs (AMD EPYC, Intel Xeon).", "melt, quench and vibrations of the glass with PET-MAD, 6 runs (115 atoms): 929 to 3,135 s each on 4 vCPUs (AMD EPYC, Intel Xeon).", "r²SCAN relaxation of the glass in our DFT code, 6 runs (115 atoms): 183 to 496 s each on 16 vCPUs (AMD EPYC, Intel Xeon).", "levels of the glass in our DFT code, once with HSE06 and twice with dielectric-dependent PBE0, 6 runs (115 atoms): 244 to 432 s each on 16 vCPUs (AMD EPYC, Intel Xeon).", "melt and quench of the film with PET-MAD, 16 runs (139 atoms): 1,006 to 2,471 s each on 4 vCPUs (AMD EPYC, Intel Xeon).", "relaxation of the sheet on the film with PET-MAD and D3, 16 runs (175 atoms): 314 to 818 s each on 4 vCPUs (AMD EPYC, Intel Xeon).", "r²SCAN+rVV10 relaxation of the stack in our DFT code, 16 runs (175 atoms): 59 to 220 s each on 16 vCPUs (AMD EPYC, Intel Xeon)."]}